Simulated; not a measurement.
{"formula": "Ti2NbMo", "space_group": "F-43m", "property": "Bader charges", "method": {"name": "r²SCAN, with Bader's analysis of the density", "program": "our DFT code", "known_error": "In our tests on over 100 crystals, our DFT code's and VASP's mean charges of an element differed by 0.01 e in the median, and by about 0.3 e at most, in perchlorates, where our DFT code's match a calculation with all the electrons."}, "notes": ["Sites are numbered by element in the order of the structure's list, and are given only where an element's atoms differ by 0.05 e or more.", "A Bader charge is not an oxidation state: in a salt it's usually smaller, and in an alloy it also counts how the atoms share the space.", "Our own script averages the atoms' charges, and gives any maximum of the density on a bond between two like atoms of a non-metal or metalloid to those atoms.", "Electrons between the atoms, as in an electride, count as an atom's unless the density has a maximum there.", "The remaining notes are on the crystal's structure and ground state.", "r²SCAN can give a metal moments that are too large, or that the real one lacks, and can choose the wrong order."], "structure": {"cell": {"a": 6.462}, "sites": [["Ti", "4a", 0, 0, 0], ["Ti", "4c", 0.25, 0.25, 0.25], ["Nb", "4b", 0.5, 0.5, 0.5], ["Mo", "4d", 0.75, 0.75, 0.75]], "relaxed_in": "r²SCAN", "starting_structure": "a calculated one from the Open Quantum Materials Database"}, "values": {"mean_charges_e": {"Ti": 0.88, "Nb": -0.18, "Mo": -1.58}, "charges_of_unlike_sites_e": {"Ti1": 0.95, "Ti2": 0.81}, "mean_basin_volumes_Å3": {"Ti": 12.1, "Nb": 19.2, "Mo": 24.0}}, "ground_state": {"method": "r²SCAN", "program": "our DFT code", "energy_above_hull_meV_per_atom": 33, "magnetic_order": "ferromagnetic"}, "run_times": {"this_property": ["Our DFT code, r²SCAN single point with Bader charges (4 atoms, 15×15×15 k-mesh, spin-polarised): 48 s on 4 vCPUs (AMD EPYC)."]}}